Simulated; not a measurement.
{"formula": "CsCeF5", "space_group": "Immm", "property": "band gap", "method": {"name": "HSE06, without phonons or spin–orbit coupling, but for the values that name the coupling", "program": "dft", "known_error": "In our three tests on gaps that end in an empty f level, HSE06 without spin–orbit coupling lay 0 to 1.1 eV above the measured optical gap."}, "notes": ["The change that spin–orbit coupling makes to the gap is from HSE06 made self-consistent with it.", "Coordinates of k are in the reciprocal axes of the conventional cell."], "values": {"band_gap_eV": 5.23, "gap_type": "indirect, but nearly direct", "valence_top_at": "Γ", "conduction_bottom_at": "zone-boundary point k = (0.5, 0, 0.5)", "least_direct_gap_eV": 5.25, "least_direct_gap_at": "Γ", "band_gap_with_spin_orbit_eV": 5.07, "gap_type_with_spin_orbit": "indirect", "least_direct_gap_with_spin_orbit_eV": 5.11}, "structure": {"cell": {"a": 4.584, "b": 8.248, "c": 10.1}, "sites": [["Cs", "2a", 0, 0, 0], ["Ce", "2c", 0.5, 0.5, 0], ["F", "2d", 0.5, 0, 0.5], ["F", "4h", 0, 0.259, 0.5], ["F", "4i", 0, 0, 0.2922]], "relaxed_in": "r²SCAN", "starting_structure": "a calculated one from the Alexandria database"}, "ground_state": {"method": "r²SCAN", "program": "dft", "energy_above_hull_meV_per_atom": 94, "band_gap_eV": 3.3, "magnetic_order": "none"}, "notes_on_the_results": {"notes": ["The remaining notes are on the crystal's structure and ground state.", "The crystal lies 94 meV per atom above another structure of this formula, a measured one (COD 2239415) in space group P2_1/c."]}, "run_times": {"this_property": ["HSE06 single point (7 atoms, 32 k-points): 17 s on 16 vCPUs (Intel Xeon).", "r²SCAN+SOC single point with band energies (7 atoms, 45 k-points, with a search for the band edges over many further k-points): 6 s on 16 vCPUs (Intel Xeon).", "HSE06+SOC single point (7 atoms, 32 k-points): 2.1 min on 16 vCPUs (Intel Xeon).", "Together these used 40 vCPU-minutes."]}}